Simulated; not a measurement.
{"molecule": "InMe(NH2)2", "what": "The cross section and rate for the ionisation of diamido(methyl)indium by electrons, with its polarisability, in the gas", "formula": "CH7InN2", "ligands": {"Me": "methyl", "NH2": "amido"}, "about": "Each species is calculated as one molecule in vacuum, in its lowest form found. Molecules are chosen to fill series, and some have never been made.", "series": ["The ions of MMe(NH2)2, in the gas", "The ions of In(NH2)2X, in the gas", "The ions of InMeX2, in the gas", "The ions of InMe₃₋ₙ(NH2)ₙ, in the gas", "The ions of InMe(NH2)ₙ, in the gas"], "method": {"structure": "The lowest form found of the neutral, a singlet, from starts that the learned potential OrbMol-v2 proposed. It was relaxed in ωB97X-D3(BJ), in PySCF.", "cross_section": "The binary-encounter-Bethe (BEB) model of Kim and Rudd (Phys. Rev. A 50, 3954), a formula with no fitted constant, on the binding and kinetic energies of Hartree–Fock orbitals from PySCF 2.15.1. Those are in def2-TZVP. The level with the largest share (100%) of the orbital that ωB97X-D3(BJ)'s ion lacks is moved to ωB97M-V's vertical ionisation energy, as is any that lies above that, and the others keep Hartree–Fock's energies, which are often too deep. The rates depend strongly on those levels, so they're rougher than the peak. It's the total over all the ions that a collision gives, but leaves out excitation followed by autoionisation. Orbitals of like energies are listed together. Atoms beyond Ne have that basis uncontracted, and SBKJC core potentials, after Huo and Kim (Chem. Phys. Lett. 319, 576). Ionisation from those cores is left out.", "on_G₀W₀'s_levels": "The same sum, on ωB97X-D3(BJ)'s orbitals in that basis, with their binding energies from PySCF's G₀W₀ (density-fitted, by analytic continuation), and with no level moved. Each estimates a band of the photoelectron spectrum, without spin–orbit coupling, though beyond about 20 eV a real band often breaks up into satellites. Levels that DFT puts deeper than 40 eV only keep DFT's energies, and are marked so. A level's make-up is Löwdin's, in the free atoms' orbitals.", "dipole_and_polarisability": "ωB97M-V without its VV10 term, in PySCF, with all electrons in x2c-TZVPPall and diffuse functions. The polarisability is the electronic part alone, from the dipole in small static fields."}, "checks_against_measurements": ["On 13 measured peak cross sections of main-group molecules (etchants, CO2 and halides of Si, Ga, Ge and Sn), BEB on Hartree–Fock's levels is off by a mean of 1.54 Å² (20.6%), and it misses the limits that were set beforehand (20% in values, 50% in their differences, and 85% of those with the right sign). Its mean signed error is -9.8%, and its largest is 3.71 Å². Its differences between related molecules are 38% off, and 10 of the 11 that are clearly not zero have the right sign. On those 13, BEB on G₀W₀'s levels is off by 22.7%, and misses the limits too. On 7 more (alcohols, oxides of nitrogen and C2H2), which are too few to judge, the two are off by 12.5% and 20.6%, or 16.1% and 19.5% with a rough value for SiMe4.", "The rates, and the cross sections away from the peak, aren't checked.", "On 240 measured photoelectron bands up to 20 eV, of 50 small closed-shell molecules with no metal (matched in order), G₀W₀ is off by a mean of 0.24 eV (1.6%) and at most 1.0 eV, which passes the limit of 3% that was set beforehand. On 58 measured first bands of closed shells, many with heavy atoms, G₀W₀ is off by a mean of 0.15 eV (1.3%) and at most 0.5 eV, which passes the limit of 3% that was set beforehand. Radicals' aren't checked.", "On 16 measured polarisabilities (of hydrides, halides, three metallocenes and OsO4), ωB97M-V is off by a mean of 0.31 Å³ (3.6%), which passes the limit of 6% that was set beforehand, as do its trends. It had no case like this one, so this counts as unchecked."], "vertical_ionisation_energy_eV": {"ωB97M-V": 8.79, "PBE0-D3(BJ)": 8.35, "r²SCAN-D4": 8.14, "B2GP-PLYP-D3(BJ)": 8.63, "CCSD(T)": 8.77}, "Hartree–Fock_orbitals_[binding_eV,kinetic_eV,electrons]": [[9.8, 41.7, 2, "moved to the ionisation energy"], [10.3, 36.7, 2], [11.0, 34.1, 2], [12.7, 46.0, 2], [14.9, 25.9, 4], [15.2, 33.6, 2], [16.7, 35.3, 4], [24.7, 44.1, 2], [26.8, 109.4, 4], [27.3, 122.2, 4], [27.6, 109.4, 2], [29.8, 59.3, 4], [96.7, 89.6, 6], [143.9, 59.7, 2], [305.0, 435.9, 2], [422.0, 601.9, 4]], "BEB_cross_section_Å²": {"10 eV": 0.185, "12 eV": 0.795, "15 eV": 1.99, "20 eV": 4.57, "30 eV": 8.14, "50 eV": 11.4, "70 eV": 12.3, "100 eV": 12.1, "200 eV": 9.89, "500 eV": 6.01, "1000 eV": 3.71}, "its_peak": {"eV": 78, "Å²": 12.3}, "BEB_rate_coefficient_for_Maxwellian_electrons_m³_per_s": {"kT = 2 eV": {"value": 4e-16, "with_the_methods'_highest_and_lowest_ionisation_energies": [4e-16, 5.2e-16]}, "kT = 3 eV": {"value": 2.9e-15, "with_the_methods'_highest_and_lowest_ionisation_energies": [2.9e-15, 3.4e-15]}, "kT = 5 eV": {"value": 1.7e-14, "with_the_methods'_highest_and_lowest_ionisation_energies": [1.7e-14, 1.9e-14]}, "kT = 10 eV": {"value": 8.5e-14, "with_the_methods'_highest_and_lowest_ionisation_energies": [8.5e-14, 8.9e-14]}}, "on_G₀W₀'s_levels": {"G₀W₀_levels_[binding_eV,kinetic_eV,electrons,make-up]": [[8.8, 43.3, 2, "98% N 2p"], [9.5, 37.8, 2, "81% N 2p"], [10.4, 35.8, 2, "54% C 2p, 20% N 2p"], [11.7, 48.1, 2, "72% N 2p"], [14.1, 26.5, 4, "57% C 2p, 36% H 1s"], [14.3, 33.2, 2, "52% N 2p, 28% In 5s"], [15.7, 36.3, 4, "64% N 2p, 32% H 1s"], [21.8, 50.4, 2, "40% C 2s, 34% H 1s"], [23.5, 109.0, 4, "82% In 4d"], [24.0, 120.6, 4, "99% In 4d"], [24.1, 102.3, 2, "81% In 4d"], [25.8, 58.4, 4, "55% N 2s, 24% H 1s"], [84.5, 89.8, 6, "100% In 4p", "DFT's"], [127.6, 60.5, 2, "99% In 4s", "DFT's"], [279.1, 435.5, 2, "99% C 1s", "DFT's"], [390.9, 601.4, 4, "100% N 1s", "DFT's"]], "BEB_cross_section_Å²": {"10 eV": 0.246, "12 eV": 1.03, "15 eV": 2.49, "20 eV": 5.37, "30 eV": 9.38, "50 eV": 12.9, "70 eV": 13.7, "100 eV": 13.4, "200 eV": 10.9, "500 eV": 6.61, "1000 eV": 4.07}, "its_peak": {"eV": 76, "Å²": 13.7}, "BEB_rate_coefficient_for_Maxwellian_electrons_m³_per_s": {"kT = 2 eV": 5e-16, "kT = 3 eV": 3.5e-15, "kT = 5 eV": 2e-14, "kT = 10 eV": 9.8e-14}, "agreement": "Its first level, at 8.82 eV, is within 1% of ωB97M-V's vertical ionisation energy. Its peak is 11% above that on Hartree–Fock's levels, and its rate at kT = 3 eV is 23% above theirs."}, "in_ωB97M-V": {"dipole_moment_D": 1.33, "mean_polarisability_Å³": 10.2}, "atoms_in_ωB97X-D3(BJ)_Å": "In 0.000 0.000 0.000; C -1.352 0.259 1.628; H -0.803 0.277 2.571; H -1.892 1.202 1.528; H -2.073 -0.558 1.663; N 0.915 1.528 -0.950; H 0.977 2.445 -0.537; H 1.697 1.370 -1.565; N 0.352 -1.779 -0.885; H 1.118 -1.905 -1.528; H 0.136 -2.649 -0.427", "run_times": ["ωB97X-D3(BJ) relaxations of a neutral species, with its vibrations, and its single points in four functionals and with spin–orbit coupling, and its ions at that structure, its Hartree–Fock orbitals and its dipole in small fields, in PySCF (11 atoms): 696 s on 4 vCPUs (AMD EPYC).", "ωB97X-D3(BJ) single points of a neutral and its cation, with the neutral's Hartree–Fock orbitals and G0W0 levels, in PySCF (11 atoms): 26 s on 4 vCPUs (AMD EPYC)."]}